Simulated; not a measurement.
{"material": "amorphous SiO₂/largely crystalline HfO₂ with an oxide layer of 75% Y and 25% P", "family": "dipole layers between amorphous silica and largely crystalline hafnia", "design": {"dopant": "P", "codopant": "Y", "share": 75}, "added_cations_1e14_per_cm2": {"P": 1.81, "Y": 5.44}, "method": "Learned potentials made this structure. NEP89 quenched the two films, and PET-MAD relaxed them, and then, with every mass set to 25 u, melted the middle of the stack at 5000 K, held it at 3200 K for 4.5 ps, cooled it to 1400 K in 9 ps and then to 100 K, and relaxed it. r²SCAN at 500 eV (PAW, Γ point, dipole correction) then relaxed it for up to 12 steps, towards 0.12 eV/Å. Atoms tagged 0 stayed where the potentials put them, and those tagged 2 moved as one body. The undoped stacks' and crystalline oxides' values were calculated beforehand in the DFT code, with the same PAW files. A threshold shift is the vacuum step of a blank, which is the same stack with a layer of HfO₂, less this stack's. In trials with P alone, no chain of bonds joined the silica to the hafnia in 3 of 16 cells. The shift of such a cell is that of two separate faces with the oxide between them, and not of a bonded gate stack.", "check_against_measurements": "This method missed its check: for six elements, differences between mean shifts were 0.32 V off, where 0.25 was allowed and predicting no change gives 0.44. That supports a large change's direction, and not its size. The other quantities are unchecked. No measured shift was compared for P. Measured with Y alone, in other stacks: −0.14 V for 0.1 nm of its oxide, and −0.22 V for 0.7 nm (Zheng et al., IEEE Transactions on Electron Devices, 2022).", "limits": "There is no silicon channel, gate metal or fixed charge, and the layer was put at the interface by hand. The potentials have no explicit long-range electrostatics. PET-MAD's energies favour large dipoles more than r²SCAN's do, so it probably exaggerates differences between layers. The slab's free faces can set its gap. The melt's height is fixed by an assumed volume for each oxide, which the added thickness mostly repeats.", "note": "This is one small glass. Its step scatters from glass to glass by 0.6 to 1.2 V, depending on the layer, so only the mean of many is a prediction. A state's shares are as the DFT code divides it among the atoms, and another division would give other shares.", "zero_of_the_shifts": "The blank only adds HfO₂ to HfO₂, which should shift nothing, yet its vacuum step lies 0.26 ± 0.05 V from that of the stack with no layer, for an unknown cause. So the zero of these shifts is unsure by about that much, and those from the blank were mostly more negative than the measured ones.", "threshold_shift_of_all_cells_V": {"mean": -0.339, "standard_error": 0.076, "cells": 128, "mean_from_the_stack_with_no_layer": -0.074}, "r2SCAN": {"vacuum_step_hafnia_less_silica_eV": -0.732, "slab_gap_eV": 4.017, "highest_filled_state_shares": {"O": 0.95, "Si": 0.0, "Hf": 0.03, "Y": 0.02, "P": 0.0}, "lowest_empty_state_shares": {"O": 0.42, "Si": 0.0, "Hf": 0.58, "Y": 0.0, "P": 0.0}, "threshold_shift_V": -0.065, "largest_force_left_eV_per_angstrom": 0.375, "dopants": {"P": {"effective_coordination_number": 3.95, "oxygen_bond_angstrom": 1.54, "share_of_its_oxygens_on_Si": 0.0, "share_of_its_oxygens_on_Hf": 0.62}, "Y": {"effective_coordination_number": 5.31, "oxygen_bond_angstrom": 2.255, "share_of_its_oxygens_on_Si": 0.08, "share_of_its_oxygens_on_Hf": 0.8}}, "Si_O_Si_bridges": 46, "oxygens_on_one_Si": 4, "O_O_bonds": 0}, "structure_from_the_learned_potentials": {"cell_angstrom": [10.5, 10.5, 30.0], "elements": "O Si O O Si O O O Si O O O Si Si O O Si O O Si Si Si O O O O O O O Si Si O O Si O Si Si O Si O O O O O O O Si O O Si O Si O Si O Si O O O Si O O O Si O O Si Si O O O O O O Hf O O Hf O Hf O Hf O O Hf O O O O O O Hf O O Hf Hf O O Hf O Hf O O O O O O Hf Hf Hf O Hf O Hf Hf O Hf O O O O Hf O O O Hf Hf O O Hf O O O Hf O O Hf O O O Hf O O O O Y O O Y O P O Y P O Y Y O O O O Y O O O O", "tags": "1110100111100111100000000110110111001101000010001111101001101001000010112221222212112121221121211111221121111122211211221122122112221211122212211111111111111111111111", "positions_angstrom": [[10.319, 8.257, 13.055], [9.608, 9.527, 12.351], [5.986, 6.187, 9.366], [5.727, 4.44, 7.569], [2.982, 7.928, 11.359], [9.86, 3.636, 6.169], [4.069, 10.345, 7.908], [7.656, 7.852, 10.749], [0.719, 1.606, 12.099], [6.804, 3.801, 9.872], [5.992, 7.863, 12.872], [3.89, 1.062, 5.566], [5.192, 7.603, 6.354], [6.025, 0.997, 11.112], [0.834, 4.872, 10.286], [3.239, 5.702, 9.34], [1.654, 6.081, 9.529], [2.062, 2.992, 5.918], [9.553, 6.292, 6.327], [6.739, 4.906, 8.727], [4.602, 10.347, 6.363], [10.162, 10.208, 6.795], [0.714, 2.523, 8.106], [4.682, 3.587, 5.481], [3.867, 2.398, 7.824], [8.073, 9.491, 12.876], [2.241, 1.337, 12.566], [0.279, 1.008, 5.998], [8.873, 2.198, 9.472], [8.549, 8.671, 9.649], [3.622, 2.554, 6.204], [1.692, 7.446, 10.462], [4.758, 1.178, 12.131], [6.976, 8.712, 11.963], [6.201, 0.14, 6.53], [4.479, 6.776, 9.197], [9.953, 6.768, 13.694], [0.624, 1.46, 10.499], [4.22, 1.172, 8.85], [3.193, 0.941, 10.081], [7.399, 4.626, 5.593], [4.439, 8.884, 5.656], [8.222, 4.952, 8.04], [5.248, 6.187, 5.559], [5.657, 1.379, 9.578], [1.017, 6.368, 8.035], [5.783, 4.693, 5.977], [9.318, 7.638, 8.663], [8.427, 6.371, 13.988], [10.488, 4.5, 11.645], [2.981, 9.476, 11.857], [3.305, 0.553, 11.656], [10.264, 0.471, 12.75], [8.778, 4.847, 6.494], [6.284, 9.934, 11.151], [7.301, 9.563, 7.033], [8.658, 9.953, 6.254], [8.929, 4.105, 11.328], [3.223, 6.882, 12.569], [10.303, 7.266, 7.419], [7.239, 2.004, 11.633], [10.142, 0.188, 8.349], [4.367, 7.405, 7.724], [8.017, 3.034, 10.551], [7.586, 9.566, 8.636], [0.325, 8.695, 6.765], [10.347, 1.604, 9.117], [0.586, 2.57, 6.49], [0.11, 5.761, 12.584], [6.732, 8.081, 6.63], [9.547, 9.48, 10.69], [4.287, 7.861, 10.368], [8.722, 9.529, 22.504], [5.222, 6.806, 22.704], [1.723, 8.28, 24.089], [6.926, 8.236, 20.707], [3.464, 1.884, 24.513], [10.469, 0.444, 22.983], [5.216, 4.276, 22.507], [10.469, 5.692, 22.99], [5.65, 4.696, 12.411], [5.225, 8.279, 24.094], [1.323, 9.886, 18.291], [0.353, 8.33, 20.196], [6.97, 0.442, 22.99], [0.026, 5.654, 20.881], [6.968, 1.882, 24.518], [8.728, 9.658, 18.985], [10.472, 9.575, 24.456], [1.72, 6.805, 22.701], [7.037, 0.532, 20.863], [8.508, 1.374, 19.678], [1.719, 1.556, 22.697], [10.283, 0.308, 20.87], [8.716, 3.028, 24.094], [1.632, 6.598, 20.022], [1.111, 6.972, 18.104], [5.181, 6.944, 19.314], [5.283, 1.234, 19.885], [5.385, 9.734, 19.096], [1.717, 3.028, 24.09], [6.976, 9.575, 24.466], [3.259, 5.481, 20.869], [1.63, 1.829, 19.554], [3.472, 7.136, 24.513], [7.615, 4.688, 18.197], [0.254, 9.378, 16.24], [2.273, 3.404, 20.616], [10.124, 8.346, 17.965], [4.872, 8.514, 20.533], [10.469, 1.881, 24.514], [3.47, 5.693, 22.988], [8.721, 6.806, 22.702], [1.65, 10.088, 20.294], [0.602, 3.027, 18.012], [8.719, 1.559, 22.701], [6.817, 2.917, 17.3], [8.812, 6.99, 19.322], [3.474, 9.578, 24.465], [10.474, 7.133, 24.518], [6.784, 2.711, 19.646], [8.708, 4.98, 19.883], [5.228, 9.526, 22.508], [5.22, 1.555, 22.704], [10.2, 4.585, 17.202], [8.723, 8.279, 24.091], [6.97, 5.691, 22.992], [9.641, 3.084, 19.648], [0.22, 6.459, 15.1], [3.47, 0.442, 22.987], [6.96, 4.324, 24.468], [1.726, 9.527, 22.504], [5.118, 1.712, 17.973], [5.216, 3.03, 24.093], [7.095, 5.412, 20.914], [8.608, 7.766, 16.901], [8.824, 8.612, 20.692], [8.711, 4.278, 22.51], [6.974, 7.132, 24.519], [1.717, 4.277, 22.507], [4.982, 6.242, 13.214], [10.462, 4.324, 24.464], [3.465, 4.327, 24.465], [3.567, 0.247, 20.862], [5.045, 4.441, 17.394], [1.59, 5.58, 16.485], [3.669, 6.39, 16.527], [2.493, 0.176, 16.173], [3.71, 1.995, 16.405], [2.134, 3.432, 16.664], [4.997, 5.673, 16.446], [7.664, 3.745, 15.605], [5.323, 4.8, 19.88], [1.144, 10.473, 16.823], [6.209, 6.593, 16.613], [6.486, 3.316, 13.887], [6.866, 8.028, 18.292], [8.159, 1.555, 17.764], [0.465, 3.16, 12.454], [5.546, 2.258, 15.413], [0.379, 1.289, 16.966], [8.551, 5.698, 16.122], [1.717, 4.517, 19.097], [5.105, 5.133, 14.956], [2.843, 8.258, 20.313], [4.118, 2.916, 20.322]]}, "structure_after_r2SCAN": {"cell_angstrom": [10.5, 10.5, 30.0], "elements": "O Si O O Si O O O Si O O O Si Si O O Si O O Si Si Si O O O O O O O Si Si O O Si O Si Si O Si O O O O O O O Si O O Si O Si O Si O Si O O O Si O O O Si O O Si Si O O O O O O Hf O O Hf O Hf O Hf O O Hf O O O O O O Hf O O Hf Hf O O Hf O Hf O O O O O O Hf Hf Hf O Hf O Hf Hf O Hf O O O O Hf O O O Hf Hf O O Hf O O O Hf O O Hf O O O Hf O O O O Y O O Y O P O Y P O Y Y O O O O Y O O O O", "tags": "1110100111100111100000000110110111001101000010001111101001101001000010112221222212112121221121211111221121111122211211221122122112221211122212211111111111111111111111", "positions_angstrom": [[10.467, 8.313, 12.847], [9.661, 9.59, 12.286], [5.992, 6.203, 9.345], [5.727, 4.44, 7.569], [2.932, 7.942, 11.342], [9.86, 3.636, 6.169], [4.069, 10.345, 7.908], [7.697, 7.859, 10.766], [0.759, 1.632, 12.081], [6.827, 3.846, 9.903], [5.966, 8.085, 12.845], [3.89, 1.062, 5.566], [5.192, 7.603, 6.354], [6.055, 1.047, 11.11], [0.816, 4.884, 10.275], [3.24, 5.694, 9.338], [1.655, 6.078, 9.517], [2.062, 2.992, 5.918], [9.553, 6.292, 6.327], [6.739, 4.906, 8.727], [4.602, 10.347, 6.363], [10.162, 10.208, 6.795], [0.714, 2.523, 8.106], [4.682, 3.587, 5.481], [3.867, 2.398, 7.824], [8.171, 9.467, 12.901], [2.274, 1.366, 12.532], [0.279, 1.008, 5.998], [8.909, 2.275, 9.478], [8.555, 8.686, 9.64], [3.622, 2.554, 6.204], [1.665, 7.445, 10.43], [4.774, 1.08, 12.107], [7.049, 8.798, 11.943], [6.201, 0.14, 6.53], [4.479, 6.776, 9.197], [10.126, 6.899, 13.634], [0.642, 1.468, 10.486], [4.22, 1.172, 8.85], [3.18, 0.952, 10.058], [7.399, 4.626, 5.593], [4.439, 8.884, 5.656], [8.222, 4.952, 8.04], [5.248, 6.187, 5.559], [5.647, 1.42, 9.575], [1.017, 6.368, 8.035], [5.783, 4.693, 5.977], [9.318, 7.638, 8.663], [8.603, 6.52, 14.015], [10.522, 4.522, 11.659], [2.902, 9.489, 11.805], [3.312, 0.546, 11.626], [10.276, 0.528, 12.727], [8.778, 4.847, 6.494], [6.459, 10.016, 11.078], [7.301, 9.563, 7.033], [8.658, 9.953, 6.254], [8.927, 4.137, 11.426], [3.172, 6.937, 12.581], [10.303, 7.266, 7.419], [7.278, 2.025, 11.602], [10.142, 0.188, 8.349], [4.367, 7.405, 7.724], [8.033, 3.068, 10.581], [7.586, 9.566, 8.636], [0.325, 8.695, 6.765], [10.347, 1.604, 9.117], [0.586, 2.57, 6.49], [0.208, 5.749, 12.637], [6.732, 8.081, 6.63], [9.536, 9.556, 10.638], [4.264, 7.852, 10.376], [9.215, 10.494, 22.55], [5.716, 7.771, 22.749], [2.216, 9.246, 24.135], [7.406, 9.131, 20.763], [3.958, 2.85, 24.559], [10.962, 1.409, 23.029], [5.709, 5.242, 22.552], [10.962, 6.658, 23.036], [5.876, 4.981, 12.542], [5.718, 9.245, 24.139], [1.802, 10.858, 18.349], [0.839, 9.265, 20.247], [7.464, 1.407, 23.036], [0.53, 6.605, 20.918], [7.462, 2.847, 24.564], [9.196, 10.553, 19.087], [10.966, 10.541, 24.502], [2.214, 7.771, 22.747], [7.5, 1.461, 20.933], [8.994, 2.242, 19.775], [2.212, 2.522, 22.743], [10.779, 1.273, 20.91], [9.21, 3.994, 24.14], [2.124, 7.555, 20.035], [1.583, 7.965, 18.117], [5.65, 7.876, 19.368], [5.736, 2.158, 19.938], [5.886, 10.652, 19.167], [2.21, 3.993, 24.136], [7.469, 10.541, 24.512], [3.752, 6.442, 20.92], [2.118, 2.837, 19.608], [3.965, 8.101, 24.559], [7.964, 5.619, 18.315], [0.753, 10.357, 16.286], [2.8, 4.404, 20.678], [10.573, 9.315, 18.014], [5.363, 9.443, 20.598], [10.962, 2.846, 24.56], [3.964, 6.658, 23.034], [9.215, 7.772, 22.748], [2.135, 11.019, 20.353], [1.078, 3.972, 18.138], [9.212, 2.524, 22.746], [7.264, 3.755, 17.445], [9.305, 7.924, 19.338], [3.968, 10.543, 24.51], [10.967, 8.099, 24.563], [7.22, 3.605, 19.69], [9.238, 5.911, 19.891], [5.721, 10.492, 22.554], [5.714, 2.52, 22.75], [10.606, 5.624, 17.561], [9.217, 9.245, 24.136], [7.463, 6.657, 23.037], [10.074, 3.98, 19.716], [0.444, 6.892, 15.038], [3.963, 1.408, 23.033], [7.453, 5.289, 24.513], [2.22, 10.492, 22.549], [5.499, 2.617, 18.025], [5.71, 3.995, 24.138], [7.639, 6.354, 20.96], [9.085, 8.683, 16.924], [9.301, 9.48, 20.782], [9.204, 5.244, 22.555], [7.467, 8.097, 24.564], [2.21, 5.242, 22.553], [5.004, 6.473, 13.224], [10.955, 5.289, 24.509], [3.959, 5.292, 24.51], [4.04, 1.197, 20.906], [5.425, 5.32, 17.492], [1.952, 6.499, 16.543], [4.064, 7.254, 16.533], [2.935, 1.257, 16.248], [4.219, 3.055, 16.4], [2.503, 4.388, 16.674], [5.398, 6.54, 16.53], [8.305, 4.508, 15.893], [5.867, 5.73, 19.94], [1.601, 11.47, 16.897], [6.613, 7.449, 16.679], [7.298, 4.217, 14.063], [7.327, 8.936, 18.348], [8.562, 2.354, 17.881], [0.509, 3.183, 12.442], [6.134, 3.189, 15.478], [0.77, 2.242, 17.09], [8.936, 6.53, 16.331], [2.242, 5.487, 19.136], [5.521, 5.882, 15.083], [3.332, 9.205, 20.344], [4.619, 3.865, 20.388]]}, "run_times": ["melt and quench of 2 cells with the learned potential PET-MAD, 64 runs (166 atoms): 2,109 to 5,119 s each on 4 vCPUs (AMD EPYC, Intel Xeon).", "r²SCAN relaxation, 128 runs (166 atoms): 110 to 1,414 s each on 16 vCPUs (AMD EPYC, Intel Xeon).", "HSE06 single point, 4 runs (166 atoms): 738 to 1,141 s each on 16 vCPUs (Intel Xeon)."]}